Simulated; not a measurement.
{"formula": "In2O3", "space_group": "Ia-3", "property": "a dopant's or impurity's charge states, levels and formation energy", "of": {"defect": "Cr on In's site", "site": ["In", "24d", 0.2839, 0, 0.25]}, "series": ["Guests on In's site in In2O3 (Ia-3)", "Cr on In's site in different crystals"], "results": {"r²SCAN": {"method": {"name": "r²SCAN supercell at one k-point, searched from several starting structures in PBEsol, corrected for its size, and set against HSE06's band edges", "program": "VASP 6.6.1 for the supercells and the alignment of the band edges, and our DFT code for the host's permittivities, gap in HSE06 and competing phases, with our own scripts for the search, the relaxations and the size correction", "known_error": "As it's run here, against 45 measured levels of 3d metals on a site (19 in Si or Ge), this method was 0.21 eV off on average, or 17% of the gap (101% at worst), and mostly too high, where guessing mid-gap is 24% off. Any that it didn't find in the gap (8) count as at its edge. That missed our pass mark, since it often mistook the change from one guest to another. As it's run here, 30 levels of 3d metals were 0.19 eV from measured ones on average, or 22% of their mean depth, and mostly too high. Any that it didn't find in the gap (1) count as at its edge. The tests of the method as it's run here weren't blind: the calculation, and our rules for which values count, were refined after results on those cases had been seen, though nothing was fitted to them. With earlier builds and no larger supercell, a blind test passed our mark on 28 levels of Ti to Cu, nearly all in tetrahedral semiconductors, whose depths were 0.18 eV from measured ones on average (21% of the mean depth), though both in gaps of over 3.5 eV were 0.8 eV too high. Formation energies were checked only for 8 interstitial 3d metals in Si, and were 0.43 eV (16%) from measured ones on average, and mostly too low.", "formation_energies": "They are VASP's, and aren't shifted to our DFT code's, since no repeat in that code gave one. Only one of the host's elements is set by our DFT code's formation energy of the host. VASP's PAW files here are lighter, and on 247 binary compounds such files' formation energies differed from our DFT code's by 2% on average, but by up to 0.6 eV an ion in oxides."}, "values": {"stable_charges": null, "transition_levels": null, "formation_energy_with_fermi_level_at_valence_band_top_eV": null, "formation_energy_with_fermi_level_in_mid_gap_eV": null}}, "HSE06": {"method": {"name": "HSE06 supercell at one k-point, with the atoms relaxed from where r²SCAN left them after a search in PBEsol, and also from where the other hybrid did, and corrected for its size", "program": "Our DFT code, after the semilocal runs in VASP 6.6.1, with our own scripts for the search, the relaxations and the size correction", "known_error": "As it's run here, against 45 measured levels of 3d metals on a site (19 in Si or Ge), this method was 0.18 eV off on average, or 16% of the gap (101% at worst), where guessing mid-gap is 24% off. Any that it didn't find in the gap (7) count as at its edge. That missed our pass mark, since it often mistook the change from one guest to another. As it's run here, 30 levels of 3d metals were 0.18 eV from measured ones on average, or 21% of their mean depth. Any that it didn't find in the gap (5) count as at its edge. The tests of the method as it's run here weren't blind: the calculation, and our rules for which values count, were refined after results on those cases had been seen, though nothing was fitted to them."}, "values": {"stable_charges": null, "transition_levels": null}}, "DD-RSH-CAM": {"method": {"name": "DD-RSH-CAM supercell at one k-point, with the atoms relaxed from where r²SCAN left them after a search in PBEsol, and also from where the other hybrid did, and corrected for its size", "program": "Our DFT code, after the semilocal runs in VASP 6.6.1, with our own scripts for the search, the relaxations and the size correction", "known_error": "As it's run here, against 42 measured levels of 3d metals on a site (19 in Si or Ge), this method was 0.23 eV off on average, or 19% of the gap (89% at worst), where guessing mid-gap is 24% off. Any that it didn't find in the gap (7) count as at its edge. That missed our pass mark, since it often mistook the change from one guest to another. It gave no value for 3 more. As it's run here, 27 levels of 3d metals were 0.44 eV from measured ones on average, or 51% of their mean depth. We count that as a miss. Any that it didn't find in the gap (7) count as at its edge. It gave no value for 3 more, which may be the harder ones. The tests of the method as it's run here weren't blind: the calculation, and our rules for which values count, were refined after results on those cases had been seen, though nothing was fitted to them."}, "values": {"stable_charges": null, "transition_levels": null}}}, "agreement": "No functional gave this defect settled charges or levels, so there are none to compare.", "explaining_quantities": {"about": "These are for the first supercell, and the charges that came out stable, except those whose energy is only an estimate. Each functional relaxes from the last one's structure, and stops once it's predicted to gain under 8 meV more (16 in r²SCAN, after its first step), so distances may be a few hundredths of an Å off its own minimum, or still the last one's. One k-point can split bonds that should be equal, by as much as 6% for a soft centre in a narrow gap, and so a splitting of that size doesn't show a real distortion. A guest's move off its site may be false too. Orbitals are Kohn–Sham ones at the supercell's one k-point, which misses the band edges, and count from that functional's own valence-band top with no correction for the cell's charge, so they aren't transition levels. The nearest atoms needn't all be bonded.", "host_band_edges_on_r²SCAN's_structure_with_the_mean_potentials_aligned": {"r²SCAN": {"valence_band_top_eV": 0.0, "conduction_band_bottom_eV": 1.66}, "HSE06": {"valence_band_top_eV": -0.75, "conduction_band_bottom_eV": 1.85}}, "r²SCAN": {"moments_and_shares": "within VASP's atomic spheres", "nearest_atoms_of_the_replaced_atom_Å": {"O": [2.14, 2.14, 2.21, 2.21, 2.23, 2.23]}, "by_charge": {"+3": {"is_settled": false, "nearest_atoms_Å": {"O": [1.74, 1.74, 1.74, 1.74, 2.22, 2.23]}, "guest_off_its_site_Å": 0.17, "largest_move_of_a_host_atom_Å": 0.55, "the_cell's_moment_μB": 0, "highest_filled_orbital": {"eV": -0.1, "percent_on_the_guest": 0}, "lowest_empty_orbital": {"eV": 0.84, "percent_on_the_guest": 71}}, "+2": {"is_settled": false, "nearest_atoms_Å": {"O": [1.78, 1.79, 1.84, 1.84, 2.16, 2.16]}, "guest_off_its_site_Å": 0.09, "largest_move_of_a_host_atom_Å": 0.48, "the_cell's_moment_μB": 1, "moment_on_the_guest_μB": 1.13, "highest_filled_orbital": {"eV": 0.2, "percent_on_the_guest": 53}, "lowest_empty_orbital": {"eV": 1.07, "percent_on_the_guest": 64}}, "+1": {"is_settled": false, "nearest_atoms_Å": {"O": [1.91, 1.92, 1.93, 1.93, 2.09, 2.09]}, "guest_off_its_site_Å": 0.02, "largest_move_of_a_host_atom_Å": 0.3, "the_cell's_moment_μB": 2, "moment_on_the_guest_μB": 1.92, "highest_filled_orbital": {"eV": 0.43, "percent_on_the_guest": 55}, "lowest_empty_orbital": {"eV": 1.69, "percent_on_the_guest": 71}}, "0": {"is_settled": false, "nearest_atoms_Å": {"O": [2.02, 2.02, 2.06, 2.06, 2.06, 2.06]}, "guest_off_its_site_Å": 0.04, "largest_move_of_a_host_atom_Å": 0.16, "the_cell's_moment_μB": 3, "moment_on_the_guest_μB": 2.66, "highest_filled_orbital": {"eV": 1.3, "percent_on_the_guest": 72}, "lowest_empty_orbital": {"eV": 2.6, "percent_on_the_guest": 1}}}}, "HSE06": {"moments_and_shares": "Hirshfeld's and Voronoi's, in our DFT code", "nearest_atoms_of_the_replaced_atom_Å": {"O": [2.14, 2.14, 2.2, 2.21, 2.22, 2.23]}, "by_charge": {"+3": {"is_settled": false, "nearest_atoms_Å": {"O": [1.67, 1.67, 1.67, 1.67, 2.44, 2.44]}, "guest_off_its_site_Å": 0.27, "largest_move_of_a_host_atom_Å": 0.65, "the_cell's_moment_μB": 0, "highest_filled_orbital": {"eV": -0.08, "percent_on_the_guest": 0}, "lowest_empty_orbital": {"eV": 2.39, "percent_on_the_guest": 62}}, "+2": {"is_settled": false, "nearest_atoms_Å": {"O": [1.73, 1.74, 1.82, 1.82, 2.2, 2.2]}, "guest_off_its_site_Å": 0.1, "largest_move_of_a_host_atom_Å": 0.54, "the_cell's_moment_μB": 1, "moment_on_the_guest_μB": 1.11, "highest_filled_orbital": {"eV": -0.07, "percent_on_the_guest": 3}, "lowest_empty_orbital": {"eV": 2.53, "percent_on_the_guest": 59}}, "+1": {"is_settled": false, "nearest_atoms_Å": {"O": [1.9, 1.91, 1.92, 1.93, 2.09, 2.1]}, "guest_off_its_site_Å": 0.03, "largest_move_of_a_host_atom_Å": 0.3, "the_cell's_moment_μB": 2, "moment_on_the_guest_μB": 2.0, "highest_filled_orbital": {"eV": 0.01, "percent_on_the_guest": 11}, "lowest_empty_orbital": {"eV": 2.96, "percent_on_the_guest": 67}}, "0": {"is_settled": false, "nearest_atoms_Å": {"O": [2.03, 2.03, 2.07, 2.07, 2.08, 2.08]}, "guest_off_its_site_Å": 0.04, "largest_move_of_a_host_atom_Å": 0.15, "the_cell's_moment_μB": 3, "moment_on_the_guest_μB": 2.83, "highest_filled_orbital": {"eV": 0.63, "percent_on_the_guest": 48}, "lowest_empty_orbital": {"eV": 3.56, "percent_on_the_guest": 1}}}}, "DD-RSH-CAM": {"moments_and_shares": "Hirshfeld's and Voronoi's, in our DFT code", "nearest_atoms_of_the_replaced_atom_Å": {"O": [2.14, 2.14, 2.21, 2.21, 2.22, 2.22]}, "by_charge": {"+2": {"is_settled": false, "nearest_atoms_Å": {"O": [1.83, 1.86, 1.86, 1.89, 2.12, 2.15]}, "guest_off_its_site_Å": 0.19, "largest_move_of_a_host_atom_Å": 0.58, "the_cell's_moment_μB": 1, "moment_on_the_guest_μB": 2.03, "highest_filled_orbital": {"eV": -0.08, "percent_on_the_guest": 0}, "lowest_empty_orbital": {"eV": 3.67, "percent_on_the_guest": 7}}, "+1": {"is_settled": false, "nearest_atoms_Å": {"O": [1.9, 1.91, 1.92, 1.93, 2.08, 2.09]}, "guest_off_its_site_Å": 0.02, "largest_move_of_a_host_atom_Å": 0.3, "the_cell's_moment_μB": 2, "moment_on_the_guest_μB": 2.07, "highest_filled_orbital": {"eV": -0.04, "percent_on_the_guest": 0}, "lowest_empty_orbital": {"eV": 4.49, "percent_on_the_guest": 67}}, "0": {"is_settled": false, "nearest_atoms_Å": {"O": [2.03, 2.03, 2.06, 2.06, 2.08, 2.08]}, "guest_off_its_site_Å": 0.04, "largest_move_of_a_host_atom_Å": 0.15, "the_cell's_moment_μB": 3, "moment_on_the_guest_μB": 2.86, "highest_filled_orbital": {"eV": 0.08, "percent_on_the_guest": 9}, "lowest_empty_orbital": {"eV": 4.67, "percent_on_the_guest": 1}}}}}, "structure": {"host": {"relaxed_in": "r²SCAN", "relaxed_by": "our DFT code", "cell": {"a": 10.157}, "sites": [["In", "8a", 0, 0, 0], ["In", "24d", 0.2839, 0, 0.25], ["O", "48e", 0.0954, 0.1401, 0.6322]], "starting_structure": "a measured one from the Crystallography Open Database"}, "defect_in_r²SCAN": {"supercell_vectors_Å": [[0.0, 0.0, -10.157], [0.0, 10.157, 0.0], [10.157, 0.0, 0.0]], "the_16_nearest_atoms_from_the_guest_by_charge_Å": {"+3, not settled": [["O", 0.62, -1.08, 1.22], ["O", -1.21, -0.84, -0.92], ["O", 0.62, 1.08, -1.22], ["O", -1.21, 0.84, 0.92], ["O", 1.32, 1.36, 1.16], ["O", 1.32, -1.36, -1.17], ["In", -0.12, 2.23, 2.57], ["In", -0.12, -2.23, -2.58], ["In", 2.41, 0.07, 2.52], ["In", 2.41, -0.08, -2.52], ["In", 2.39, 2.53, -0.25], ["In", 2.39, -2.53, 0.25], ["In", -2.74, -0.02, 2.59], ["In", -2.74, 0.02, -2.59], ["In", -2.77, 2.61, 0.29], ["In", -2.77, -2.61, -0.29]], "+2, not settled": [["O", 0.55, 1.12, -1.27], ["O", 0.55, -1.13, 1.27], ["O", -1.31, -0.86, -0.97], ["O", -1.3, 0.86, 0.98], ["O", 1.27, 1.32, 1.13], ["O", 1.27, -1.32, -1.13], ["In", -0.22, 2.19, 2.53], ["In", -0.22, -2.19, -2.53], ["In", 2.32, 0.05, 2.52], ["In", 2.32, -0.05, -2.52], ["In", 2.3, -2.53, 0.27], ["In", 2.3, 2.53, -0.27], ["In", -2.79, 0.02, -2.54], ["In", -2.79, -0.02, 2.54], ["In", -2.81, 2.56, 0.32], ["In", -2.81, -2.56, -0.32]], "+1, not settled": [["O", -1.38, -0.86, -0.99], ["O", -1.38, 0.87, 1.0], ["O", 0.62, -1.19, 1.38], ["O", 0.62, 1.2, -1.38], ["O", 1.19, -1.3, -1.12], ["O", 1.19, 1.31, 1.12], ["In", -0.29, -2.17, -2.52], ["In", -0.3, 2.18, 2.52], ["In", 2.21, 0.0, -2.51], ["In", 2.21, 0.01, 2.52], ["In", 2.21, -2.52, 0.31], ["In", 2.21, 2.52, -0.31], ["In", -2.83, 0.03, -2.53], ["In", -2.83, -0.02, 2.53], ["In", -2.85, -2.53, -0.32], ["In", -0.35, -2.87, 2.51]], "0, not settled": [["O", -1.48, -0.91, -1.03], ["O", -1.48, 0.91, 1.04], ["O", 1.16, -1.29, -1.11], ["O", 1.16, 1.29, 1.11], ["O", 0.61, -1.29, 1.49], ["O", 0.6, 1.29, -1.49], ["In", 2.13, 0.03, -2.52], ["In", 2.13, -0.03, 2.52], ["In", 2.13, -2.52, 0.34], ["In", 2.13, 2.52, -0.34], ["In", -0.36, -2.16, -2.5], ["In", -0.36, 2.16, 2.5], ["O", 3.5, 0.98, -1.12], ["O", 3.5, -0.98, 1.12], ["In", -2.88, 0.02, -2.5], ["In", -2.88, -0.02, 2.51]]}}}, "notes": {"on all the methods": ["Charges from +3 to −1 were calculated, in a supercell of 80 atoms whose images lie 10.2 Å apart. There, at one mean-value k-point, away from Γ, VASP relaxed 63 defect structures with PBEsol, and then, with r²SCAN, the best at each charge that the defect held. A relaxation stops, often at its first step in the second functional, once it is predicted to gain under 4 meV more in the first or 8 meV in the second (16 after its first step), and that gain is counted. One that runs out of steps may have up to 50 meV left. The size correction (after Kumagai and Oba) uses a static permittivity of 10.5. Each of two sites of In had its own search through the charges. The numbers here are for the site In2, on which the defect costs least in PBEsol at a charge of +3.", "The levels on the other site are only for information, and are from r²SCAN's energies, counted from HSE06's valence-band top. On In1 it costs 0.18 eV more in mid-gap, and has (+3/+2) at 0.21 eV; (+2/+1) at 0.76 eV; (+1/0) at 1.46 eV, though that isn't settled. On In1 the levels aren't settled, since at a charge of −1 a run didn't finish or didn't settle. So a lower state on another site may have been missed.", "Only the nearest neighbours are listed, so longer bonds may be left out.", "An element's sites are numbered in the order in which the structure lists them.", "Every value leaves out spin–orbit coupling, which in r²SCAN hardly changes the host's gap.", "The host was relaxed with its symmetry kept. On a coarser k-mesh that both codes took, VASP's gap with the supercell's PAW files differs from our DFT code's in HSE06 by +0.003 eV (+0.1%), and in DD-RSH-CAM by −0.003 eV (−0.1%).", "DD-RSH-CAM's share of exact exchange comes from the electronic permittivity in r²SCAN, and wasn't made self-consistent. Fitted to the screening in the random-phase approximation on r²SCAN's bands, its inverse range is 1.40 Å⁻¹.", "The search can miss a lower structure. In the quickest 59 settled defects of a random sample, twelve further random starting structures at each charge that they held lowered the least energy at some Fermi level by over 0.1 eV in 8, in r²SCAN's first supercell, and by up to 1.3 eV (26% of that gap). This record's search had no such random structures.", "To scale any error here, 0.1 eV is 3.8% of this crystal's gap in HSE06. The tests and other runs of ours that the methods' notes cite mostly used earlier builds of the programs."], "on r²SCAN": ["The band edges are HSE06's, by our DFT code, 2.6 eV apart, with the top placed by VASP. Aligned by the mean electrostatic potential, HSE06's valence-band top lies 0.75 eV below r²SCAN's, and its conduction-band bottom 0.19 eV above r²SCAN's, whose gap is 1.66 eV with the supercell's settings. Unless it is said below, a deep level stays put while those edges move, so its depth changes by that edge's shift.", "The defect's levels aren't settled, since at a charge of −1 a run didn't finish or didn't settle.", "The study goes on without counting those runs of the defect, so none of the numbers below is settled. That leaves no calculated state at a charge of −1, though one there may be stable. It may lie far lower, so any formation energy below may be far too high, and any charge beyond those that were calculated is a guess. As the Fermi level rises through the gap, the defect's charge goes from +3 to +2, then +1, then 0. (+3/+2) lies 0.52 eV above the valence-band top and 2.09 eV below the conduction-band bottom. (+2/+1) lies 1.05 eV above the valence-band top and 1.55 eV below the conduction-band bottom. (+1/0) lies 1.97 eV above the valence-band top and 0.64 eV below the conduction-band bottom.", "At a charge of +3, it has 6 O at 1.74 to 2.23 Å, where In had 6 O at 2.14 to 2.23 Å. At a charge of +2, with one unpaired electron and 80% of the atoms' spin on one Cr, it has 6 O at 1.78 to 2.16 Å, where In had 6 O at 2.14 to 2.23 Å. At a charge of +1, with two unpaired electrons and 90% of the atoms' spin on one Cr, it has 6 O at 1.91 to 2.09 Å, where In had 6 O at 2.14 to 2.23 Å. At a charge of 0, with three unpaired electrons and 95% of the atoms' spin on one Cr, it has 6 O at 2.02 to 2.06 Å, where In had 6 O at 2.14 to 2.23 Å.", "Formation energy, not settled: −0.01 eV with the Fermi level in mid-gap (−2.88 eV at the valence-band top and 0.66 eV at the conduction-band bottom), under the conditions of growth that favour the defect most, with chemical potentials, counted from the elements at 0 K, of −1.53 eV for Cr and −0.02 eV for In, in equilibrium with solid Cr₂O₃ from the Materials Project. Where the energy is below zero, the defect would form until it had moved the Fermi level.", "At a charge of +2 the defect can capture an electron from the conduction-band bottom, which frees 1.55 eV. Its luminescence isn't settled, since its levels aren't, so these numbers are only for information. The atoms then move, by 2.1 amu^½ Å in mass-weighted distance, and give 0.89 eV to phonons, so the emission peaks at 0.66 eV. Of that relaxation, 0.23 eV is the correction for the cell's size, mostly for the ions' polarisation beyond it. The motion and its forces are only those within the cell. By the forces that set off that motion, the phonons' mean energy is 69 meV, and so the Huang–Rhys factor is 13. That makes the band 0.58 eV wide at half its height in the cold, and 0.62 eV at 300 K. The two states' parabolas cross 0.12 eV up, which is the classical barrier to capture without light. Any error in HSE06's gap passes into these energies.", "At a charge of 0 and −1 at least one starting structure didn't settle, or moved atoms too far out for this cell, and is left out. Where Cr has a partly filled d or f shell, its levels are less sure, since r²SCAN misplaces such a shell.", "The chemical potentials rest on energies at 0 K in r²SCAN, by our DFT code, of the elements, the host and any competing phases, each relaxed within its symmetry and searched for lower magnetic states in small cells. Those phases were picked from lists of known and predicted crystals by earlier calculations and learned potentials' estimates, so one may have been missed. Unmeasured cells that seem to be only the host with a little of the guest weren't counted.", "The formation energy depends only on the difference between the two chemical potentials, and other pairs may give the same."], "on HSE06": ["The defect's levels aren't settled, since at a charge of −1 a run didn't finish or didn't settle. The study goes on without counting those runs of the defect, so none of the numbers below is settled. That leaves no calculated state at a charge of −1, though one there may be stable. It may lie far lower, so any formation energy below may be far too high, and any charge beyond those that were calculated is a guess.", "Our DFT code then relaxed the perfect cell and six of the defect's structures in HSE06, on the same lattice. The perfect cell's atoms hardly moved. The valence-band top and the gap of 2.61 eV are HSE06's by our DFT code for the crystal's own cell, whose atoms were relaxed likewise, but on a k-mesh and with its symmetry kept. That hardly changed the gap.", "At each structure's end our DFT code searched for a lower electronic state, with the net spin free. The atoms were held in that search, so it can miss a state that is lower only once they have moved. For the states that count it found none more than 0.03 eV lower.", "At a charge of +3 the defect was also relaxed from the structure and spin that it has in DD-RSH-CAM, which gave no clearly lower state that it holds tightly. At a charge of +2 the defect was also relaxed from the structure and spin that it has in DD-RSH-CAM, which gave no clearly lower state that it holds tightly.", "As the Fermi level rises through the gap, the defect's charge goes from +3 to +2, then +1, then 0. (+3/+2) lies 0.14 eV above the valence-band top and 2.47 eV below the conduction-band bottom. (+2/+1) lies 0.58 eV above the valence-band top and 2.02 eV below the conduction-band bottom. (+1/0) lies 1.49 eV above the valence-band top and 1.12 eV below the conduction-band bottom.", "Counting from the valence-band top, the study from r²SCAN's energies, in the same gap, has (+3/+2) at 0.52 eV; (+2/+1) at 1.05 eV; (+1/0) at 1.97 eV.", "At a charge of +3, it has 4 O at 1.67 Å, where In had 6 O at 2.14 to 2.23 Å (of which 2 O are now 2.44 Å away), and lies 0.3 Å off the site. At a charge of +2, with one unpaired electron and 81% of the atoms' spin on one Cr, it has 6 O at 1.73 to 2.20 Å, where In had 6 O at 2.14 to 2.23 Å. At a charge of +1, with two unpaired electrons and 93% of the atoms' spin on one Cr, it has 6 O at 1.90 to 2.10 Å, where In had 6 O at 2.14 to 2.23 Å. At a charge of 0, with three unpaired electrons and 94% of the atoms' spin on one Cr, it has 6 O at 2.03 to 2.08 Å, where In had 6 O at 2.14 to 2.23 Å.", "The defect's own relaxation in HSE06 gained 0.25 eV at +3, 0.07 eV at +2, 0.01 eV at +1 and 0.01 eV at 0.", "At a charge of 0 the defect can capture a hole from the valence-band top, which frees 1.49 eV. Its luminescence isn't settled, since its levels aren't, so these numbers are only for information. The atoms then move, by 1.7 amu^½ Å in mass-weighted distance, and give 0.95 eV to phonons, so the emission peaks at 0.53 eV. Of that relaxation, 0.27 eV is the correction for the cell's size, mostly for the ions' polarisation beyond it. The motion and its forces are only those within the cell. By the forces that set off that motion, the phonons' mean energy is 61 meV, and so the Huang–Rhys factor is 16. That makes the band 0.57 eV wide at half its height in the cold, and 0.63 eV at 300 K. The two states' parabolas cross 0.07 eV up, which is the classical barrier to capture without light. Any error in HSE06's gap passes into these energies.", "At a charge of 0 and −1 at least one starting structure didn't settle, or moved atoms too far out for this cell, and is left out. Where Cr has a partly filled d or f shell, its levels are less sure, since its starting structures and spins come from semilocal functionals, and a hybrid too can misplace such a shell. That near the valence-band top, and at so high a charge, (+3/+2) may not lie in the gap at all, given the error of the correction for the cell's size."], "on DD-RSH-CAM": ["The defect's levels aren't settled, since at a charge of −1 a run didn't finish or didn't settle. The study goes on without counting those runs of the defect, so none of the numbers below is settled. That leaves no calculated state at a charge of −1, though one there may be stable. It may lie far lower, so any formation energy below may be far too high, and any charge beyond those that were calculated is a guess.", "Our DFT code then relaxed the perfect cell and six of the defect's structures in DD-RSH-CAM, on the same lattice. The perfect cell's atoms moved by up to 0.01 Å, which gained 0.03 eV, and the defect's structures were given the same moves beforehand. The valence-band top and the gap of 3.68 eV are DD-RSH-CAM's by our DFT code for the crystal's own cell, whose atoms were relaxed likewise, but on a k-mesh and with its symmetry kept. That hardly changed the gap. DD-RSH-CAM's share of exact exchange falls from 100% at short range to 23% at long range, which is the inverse of the crystal's electronic permittivity, and is half way between at 0.3 Å.", "At each structure's end our DFT code searched for a lower electronic state, with the net spin free. The atoms were held in that search, so it can miss a state that is lower only once they have moved. For the states that count it found none more than 0.03 eV lower.", "At a charge of +3 the defect was also relaxed from the structure and spin that it has in HSE06, which gave no clearly lower state that it holds tightly. At a charge of +2 the defect was also relaxed from the structure and spin that it has in HSE06, which gave no clearly lower state that it holds tightly.", "As the Fermi level rises through the gap, the defect's charge goes from +2 to +1, then 0. (+2/+1) lies 1.13 eV above the valence-band top and 2.55 eV below the conduction-band bottom. (+1/0) lies 1.50 eV above the valence-band top and 2.17 eV below the conduction-band bottom.", "Counting from the valence-band top, the study from r²SCAN's energies, in HSE06's gap of 2.6 eV, has (+3/+2) at 0.52 eV; (+2/+1) at 1.05 eV; (+1/0) at 1.97 eV. That puts (+3/+2) 2.09 eV, (+2/+1) 1.55 eV and (+1/0) 0.64 eV below HSE06's conduction-band bottom.", "At a charge of +2, with one unpaired electron and 91% of the atoms' spin on one Cr and one O, it has 6 O at 1.83 to 2.15 Å, where In had 6 O at 2.14 to 2.22 Å. At a charge of +1, with two unpaired electrons and 92% of the atoms' spin on one Cr, it has 6 O at 1.90 to 2.09 Å, where In had 6 O at 2.14 to 2.22 Å. At a charge of 0, with three unpaired electrons and 96% of the atoms' spin on one Cr, it has 6 O at 2.03 to 2.08 Å, where In had 6 O at 2.14 to 2.22 Å.", "The defect's own relaxation in DD-RSH-CAM gained 0.67 eV at +3, 0.58 eV at +2, 0.02 eV at +1 and 0.03 eV at 0.", "At a charge of +1 the defect can capture an electron from the conduction-band bottom, which frees 2.17 eV. Its luminescence isn't settled, since its levels aren't, so these numbers are only for information. The atoms then move, by 1.7 amu^½ Å in mass-weighted distance, and give 1.21 eV to phonons, so the emission peaks at 0.97 eV. Of that relaxation, 0.27 eV is the correction for the cell's size, mostly for the ions' polarisation beyond it. The motion and its forces are only those within the cell. By the forces that set off that motion, the phonons' mean energy is 73 meV, and so the Huang–Rhys factor is 16. That makes the band 0.70 eV wide at half its height in the cold, and 0.74 eV at 300 K. The two states' parabolas cross 0.19 eV up, which is the classical barrier to capture without light. Any error in DD-RSH-CAM's gap passes into these energies.", "At a charge of 0 and −1 at least one starting structure didn't settle, or moved atoms too far out for this cell, and is left out. Where Cr has a partly filled d or f shell, its levels are less sure, since its starting structures and spins come from semilocal functionals, and a hybrid too can misplace such a shell."]}, "run_times": ["HSE06 single point, with a search for lower states, in our DFT code, 2 runs (80 atoms): 14 to 24 s each on one H100.", "HSE06 relaxation, with a search for lower states, in our DFT code, 2 runs (80 atoms): 13 to 22 s each on one H200.", "HSE06 band edges of the host in our DFT code (40 atoms): 54 s on 16 vCPUs (AMD EPYC).", "HSE06 relaxation of the host's own cell in our DFT code (40 atoms): 105 s on 8 vCPUs (AMD EPYC).", "HSE06 band edges of the host in our DFT code (40 atoms): 225 s on 8 vCPUs (Intel Xeon).", "HSE06 relaxation, with a search for lower states, in our DFT code, 4 runs (80 atoms): 708 to 916 s each on 8 vCPUs (AMD EPYC).", "DD-RSH-CAM single point, with a search for lower states, in our DFT code (80 atoms): 454 s on 8 vCPUs (AMD EPYC).", "DD-RSH-CAM relaxation, with a search for lower states, in our DFT code, 5 runs (80 atoms): 398 to 3,796 s each on 8 vCPUs (AMD EPYC).", "DD-RSH-CAM band edges of the host in our DFT code (40 atoms): 102 s on 16 vCPUs (AMD EPYC).", "DD-RSH-CAM relaxation of the host's own cell in our DFT code (40 atoms): 226 s on 8 vCPUs (Intel Xeon).", "DD-RSH-CAM band edges of the host in our DFT code (40 atoms): 318 s on 8 vCPUs (AMD EPYC).", "HSE06 relaxation, with a search for lower states, in our DFT code (80 atoms): 45 s on one H100.", "DD-RSH-CAM relaxation, with a search for lower states, in our DFT code, 2 runs (80 atoms): 34 to 104 s each on one H200.", "DD-RSH-CAM single point, with a search for lower states, in our DFT code (80 atoms): 26 s on one H200."]}